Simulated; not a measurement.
{"formula": "K2ZrTe3", "space_group": "P2_1/c", "property": "relaxed structure and formation energy", "method": {"name": "r²SCAN+rVV10", "program": "dft"}, "notes": ["The values with spin–orbit coupling rest on a further run, with no atom moved. All the others leave it out.", "The hull is built from a list of measured and predicted phases of these elements, in the same method. Most of those were relaxed by a learned potential and then loosely by DFT, which in a few left the potential's cell as it was.", "In our tests the cohesive energies of 22 transition metals missed by 0.4 eV per atom on average, and a compound carries its elements' errors in proportion.", "A label such as K1 counts that element's sites, in the structure's order.", "The formation energy is relative to bcc K, ω-Zr (lower in r²SCAN+rVV10 than its usual form) and trigonal Te."], "caution": "Some of these results are doubtful; see the notes after them.", "structure": {"cell": {"a": 8.745, "b": 14.339, "c": 7.013, "beta": 103.71}, "sites": [["K", "4e", 0.1193, 0.1394, 0.0232], ["K", "4e", 0.3346, 0.0295, 0.6492], ["Zr", "4e", 0.2905, 0.7503, 0.3105], ["Te", "4e", 0.0656, 0.6525, 0.0124], ["Te", "4e", 0.2751, 0.5853, 0.5747], ["Te", "4e", 0.4572, 0.1895, 0.3507]], "relaxed_in": "r²SCAN+rVV10", "before_relaxation": {"source": "a calculated one from the Materials Project", "space_group": "P2_1/c", "cell": {"a": 9.229, "b": 14.271, "c": 7.047, "beta": 106.03}, "sites": [["K", "4e", 0.1026, 0.137, 0.0598], ["K", "4e", 0.3437, 0.0377, 0.6638], ["Zr", "4e", 0.2933, 0.7496, 0.3075], ["Te", "4e", 0.0776, 0.651, 0.0011], ["Te", "4e", 0.2753, 0.5849, 0.5729], ["Te", "4e", 0.4651, 0.1871, 0.3346]]}}, "values": {"formation_energy_eV_per_atom": -1.206, "energy_above_hull_meV_per_atom": 10, "cohesive_energy_eV_per_atom": 3.76, "band_gap_eV": 0.46, "gap_is_direct": false, "least_direct_gap_eV": 0.49, "density_g_per_cm3": 4.29, "volume_Å3_per_atom": 35.6, "magnetic_order": "none", "formation_energy_with_spin_orbit_eV_per_atom": -1.202, "band_gap_with_spin_orbit_eV": 0.39, "least_direct_gap_with_spin_orbit_eV": 0.39, "dimensions_of_bonding": 3, "is_polar": false, "nearest_neighbours_Å": {"Zr–Te": 2.84, "K–Te": 3.36}, "neighbours": {"K1": "7 Te at 3.36 to 4.23 Å, 1 K at 3.91 Å and 1 Zr at 4.10 Å", "K2": "8 Te at 3.44 to 4.32 Å, 2 K at 3.91 and 4.04 Å and 1 Zr at 4.21 Å", "Zr": "6 Te at 2.84 to 3.03 Å and 2 Zr at 3.51 Å [ZrTe₆ octahedron, angles 83 to 99°]", "Te1": "2 Zr at 2.87 and 3.02 Å (73° apart) and 5 K at 3.37 to 3.97 Å", "Te2": "2 Zr at 2.86 and 3.03 Å (73° apart) and 5 K (4 at 3.44 to 3.59 and 1 at 4.27 Å)", "Te3": "2 Zr at 2.84 and 2.96 Å (74° apart) and 5 K (3 at 3.36 to 3.63 and 2 at 4.23 to 4.32 Å)"}, "lowest_mixture_of_other_formulas": [{"formula": "K4ZrTe4", "space_group": "P4_2/nmc", "share_of_atoms": 0.75, "formation_energy_eV_per_atom": -1.217, "structure_is_from": "Alexandria"}, {"formula": "ZrTe2", "space_group": "P-3m1", "share_of_atoms": 0.25, "formation_energy_eV_per_atom": -1.057, "structure_is_from": "the Materials Project"}], "energy_above_that_mixture_meV_per_atom": -29}, "notes_on_the_results": {"notes": ["DFT reaches this structure both by itself and after a learned potential has taken the relaxation's first steps. No distortion of lower symmetry was looked for, except any that an order of spins or orbitals brings, so the crystal may be unstable against one.", "With a gap as narrow as this crystal's, r²SCAN+rVV10 can put the wrong valley lowest, as it does in Ge.", "Through its 6 Te, Zr shares faces with 2 Zr. That count leaves out K.", "The crystal lies 10 meV per atom above another structure of this formula, one from OQMD in space group P2_1/m. That structure has a formation energy of −1.216 eV per atom and 34.6 Å³ per atom, and is listed with 12 atoms in its primitive cell. On its own mesh of k-points, that structure's gap is 0.9 eV in r²SCAN+rVV10 (a full calculation, which looks between those k-points, may find it up to 1 eV narrower, or closed).", "No moments survive from a start with parallel spins.", "The band gap is indirect, from the zone-boundary point k = (0.5, 0, 0) to Γ. The least direct gap lies at Γ. Here k is in the reciprocal axes of the conventional cell.", "Spin–orbit coupling changes the gap by at most a third, and on average narrows the direct gaps by under a third of the least one, so the bands are taken not to be inverted by it. Its band edges weren't searched for again with spin–orbit coupling, so its gap with that may be too wide.", "In r²SCAN+rVV10, a gap as narrow as this crystal's is often half the real one, or less."], "on_the_method": {"known_error": "On compounds with a large volume per atom in our tests, it missed measured formation enthalpies by 0.06 eV per atom and volumes by 1.7% on average. Its competing phases and elements may have used any of our builds. Put on one zero, their energies agreed within 0.13 meV per atom in nine of ten, but about one magnetic run in fifty ended in another state."}}, "run_times": {"relaxation_and_ground_state": ["The learned potential PET-MAD, first guess at the structure, which DFT may not use (24 atoms): 23 s on 4 vCPUs (Intel Xeon).", "r²SCAN+rVV10 single point, 5 runs (24 atoms): from 35 s to 68 s (both of those: 12 k-points, spin-polarised) on 4 vCPUs, summing to 4.8 min.", "r²SCAN+rVV10 relaxation, 2 runs (24 atoms, 48 k-points): 13 s (2 steps) and 71 s (10 steps) on 16 vCPUs.", "r²SCAN+rVV10 relaxation (24 atoms, 12 k-points, 7 steps): 52 s on 4 vCPUs (AMD EPYC).", "r²SCAN+rVV10 single point with band energies (24 atoms, 40 k-points, bands at 77 k-points): 4 s on one H100 GPU.", "r²SCAN+rVV10 single point with band energies, 2 runs (24 atoms, 40 k-points): 73 s (bands at 20 k-points) and 87 s (bands at 34 k-points) on 4 vCPUs (Intel Xeon 6975P-C).", "r²SCAN+rVV10+SOC single point with band energies (24 atoms, 20 k-points, bands at 13 k-points): 2.4 min on 16 vCPUs (AMD EPYC 7R43).", "Together these used 95 vCPU-minutes and 4 s of an H100."]}}